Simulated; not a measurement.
{"material": "amorphous B₅₃Si₄₇ at 2.179 g/cm³", "family": "covalent amorphous films", "design": {"base": "Si", "second": "B", "second_percent": 53, "third": null, "third_percent": 0, "fourth": null, "fourth_percent": 0, "packing": 92}, "nominal_atomic_percent": {"B": 53.0, "Si": 47.0}, "method": "Learned potentials (NEPs) cooled 6 melts of about 100 atoms (starting temperature 2300 to 2600 K) at 5 to 23 K/ps, at the design's density. Of several coolings of each, the amorphous one of lowest energy was annealed by the learned potential PET-MAD. The amorphous ones were 6 from NEP89. r²SCAN+rVV10 then relaxed each glass's atoms at 0 K. Springs hindered gas molecules from forming while it was hot, and where there is Si they also hinder any O from bonding to C or H. The density is an input. So fast a quench leaves far more dangling bonds than a real film has, and the composition may really crystallise or unmix. VASP then calculated the cells in r²SCAN+rVV10 at one k-point, without spin. A cell counts as relaxed if no force is over 0.15 eV/Å. A learned potential proposes how the ions follow a strain or a field, and directions in which it slides are pinned. That can leave one cell's modulus a fifth too high. The moduli are Voigt's averages, an upper bound. Neighbours are counted within 0.4 Å of the sum of their covalent radii but not across four-membered rings, and their means are over the atoms other than hydrogen. The mean bond length averages each kind of bond's median, and leaves out bonds to hydrogen. The formation energy is from the elements' crystals and molecules, whose runs had their own cutoff and k-meshes, with no correction. The electrons' responses are plain r²SCAN's. The spectrum is of independent electrons on a finer mesh, with the empty bands raised by HSE06's shift. The index is at 633 nm, from ε∞ in a finite field, with that spectrum's dispersion. A defect's absorption can pull a cell's index below √ε∞.", "check_against_measurements": {"summary": "Against measurements on deposited films, at their measured densities, this method's mean error, and its root-mean-square error in a change, were: Young's modulus 15% high and 31% (9 cases, and 4 with no value); index 31% high and 76% (10 cases, and 7 with no value); dielectric constant κ 4% low and 23% (13 cases, and 1 with no value). Over amorphous materials of all sorts, they were 1% high and 2% for 50 bond lengths, and 1% high and 13% for 53 coordination numbers. The index did no better than predicting no change. No formation energy or thermal conductivity was compared.", "properties": {"Young's modulus": {"bar": "missed, with an error in a change of 31%, against a bar of 22% and 143% for predicting no change", "least_change_taken_as_resolved": "37%"}, "dielectric constant κ": {"bar": "missed, with an error in a change of 23%, against a bar of 15% and 40% for predicting no change", "least_change_taken_as_resolved": "27%"}, "mean bond length": {"bar": "missed, with an error in a change of 2.7% among films, against a bar of 2% and 22% for predicting no change", "least_change_taken_as_resolved": "4%"}, "mean coordination number": {"bar": "missed, with an error in a change of 13% (15% among films), against a bar of 10% and 69% for predicting no change", "least_change_taken_as_resolved": "17%"}}, "failed": {"refractive index": "an error in a change of 76%, against a bar of 3.5% and 18% for predicting no change"}}, "density_g_per_cm3": {"mean": 2.179, "standard_error": 0.0, "cells": 6}, "youngs_modulus_gpa": {"mean": 143.295, "standard_error": 2.799, "cells": 6}, "mean_coordination": {"mean": 4.84, "standard_error": 0.042, "cells": 6}, "mean_bond_length_angstrom": {"mean": 2.033, "standard_error": 0.003, "cells": 6}, "formation_energy_ev_per_atom": {"mean": 0.316, "standard_error": 0.018, "cells": 6}, "pressure_gpa": {"mean": -5.498, "standard_error": 0.319, "cells": 6}, "reuss_lower_bound_on_youngs_modulus_gpa": 139.242, "neighbours": {"B": {"B": {"number": 3.95, "median_distance_angstrom": 1.798}, "Si": {"number": 1.525, "median_distance_angstrom": 2.077}}, "Si": {"B": {"number": 1.72, "median_distance_angstrom": 2.077}, "Si": {"number": 2.404, "median_distance_angstrom": 2.403}}}, "notes_on_the_results": {"remarks": ["Cell 1 gave no response to a field. Its ε∞ was very uneven or far too large, as a level in the gap can make it, and is left out.", "Cell 2 gave no response to a field. Its gap in r²SCAN is under 0.25 eV, which is too narrow for a finite field.", "Cell 3 gave no response to a field. Its ε∞ was very uneven or far too large, as a level in the gap can make it, and is left out.", "Cell 4 gave no response to a field. Its gap in r²SCAN is under 0.25 eV, which is too narrow for a finite field.", "HSE06's highest filled and lowest empty levels at Γ, which may be a defect's, lie 0.82, 0.38, 0.68, 0.24 eV apart in the cells. It puts the six levels on each side of the gap 0.35 eV further apart, on average, than r²SCAN does."]}, "run_times": ["melt and quenches on learned NEPs in LAMMPS, and an anneal on PET-MAD-S 1.6, 6 runs (98 to 102 atoms): 4,046 to 7,311 s each on 4 vCPUs (AMD EPYC).", "r²SCAN+rVV10 relaxation in VASP, 6 runs (98 to 102 atoms): 341 to 1,314 s each on 16 vCPUs (AMD EPYC, Intel Xeon).", "r²SCAN response to a field in VASP, 2 runs (98 atoms): 1,388 to 1,403 s each on 16 vCPUs (AMD EPYC).", "r²SCAN+rVV10 force constants in VASP, with no result: 301 s on 16 vCPUs (AMD EPYC).", "r²SCAN+rVV10 elastic constants in VASP, 6 runs (98 to 102 atoms): 463 to 1,203 s each on 16 vCPUs (AMD EPYC, Intel Xeon).", "HSE06 levels in VASP, 4 runs (98 to 102 atoms): 49 to 94 s each on 16 vCPUs (AMD EPYC, Intel Xeon).", "r²SCAN optical spectrum in VASP, 4 runs (98 to 102 atoms): 179 to 328 s each on 16 vCPUs (AMD EPYC, Intel Xeon).", "r²SCAN response to a field in VASP, with no result, 2 runs: 35 to 60 s each on 16 vCPUs (AMD EPYC, Intel Xeon).", "r²SCAN+rVV10 force constants in VASP (98 atoms): 516 s on 16 vCPUs (AMD EPYC)."]}